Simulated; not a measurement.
{"material": "amorphous Ti₀.₈Y₀.₂O₁.₉ on monolayer MoS₂", "family": "amorphous insulators on monolayer channels", "design": {"channel": "MoS2", "host": "Ti", "guest": "Y", "share": 0.2, "nitrogen": 0}, "what": "one periodic stack of amorphous Ti₀.₈Y₀.₂O₁.₉ and monolayer MoS₂, with two interfaces", "formula": "Mo12Ti32Y8H8O80S24", "method": "A stack is periodic, with one perfect trigonal prismatic sheet of 12 formula units between the two faces of a film of the insulator. The film was melted and quenched alone by the learned potential PET-MAD, with every mass set to 25 u, and four hydrogens on each face, which extra anions balance (two H₂O in an oxide). Restraints kept it within 21 Å, the anions apart, and each hydrogen on an anion near its face. That potential, with D3's dispersion, laid the sheet on the film and set the stack's height. Then r²SCAN+rVV10 relaxed its atoms for up to about eight steps at Γ, and r²SCAN at one other k-point lined up the sheet and the film's middle by the potentials at their atoms. The insulator's edges are medians over 6 cells of the glass alone, which PET-MAD quenched and r²SCAN relaxed. They are from PBE0 with 1/ε∞ of exact exchange, in one snapshot of PET-MAD's zero-point and 300 K vibrations. The sheet is cut from the 2H crystal, as r²SCAN+rVV10 relaxes that. Its edges are the free sheet's in HSE06, each moved as spin–orbit coupling moves r²SCAN's. The code is our DFT code, but for the crystal, the spin–orbit shifts and the glass's ε∞, which are VASP's.", "check_against_measurements": {"summary": "This method failed its check, against 20 barriers for holes by photoemission on MoS₂ and WS₂ of one or more layers. A change of insulator was 1.31 eV off (root mean square), where 0.5 was allowed and predicting no change gives 1.28. The values were 1.0 eV off, and the worst, one each of TiO₂ and ZnO, 2.5 eV. Three changes of channel on silica were 0.95 eV off, against 0.57. Six conduction edges by internal photoemission were from 0.4 eV too low to 1.4 eV too high. These figures are from before hydrogen was tethered to the anions in the melt. The channel's gap, which the barrier for electrons subtracts, is unchecked, as are the density, the permittivity and the bonds.", "properties": {}}, "caveats": ["The barriers rest on the dipoles of the film's faces, which the potential and the assumed amount of hydrogen set, and the standard errors leave that out. The potential feels no long-range field, and nothing keeps a film unpolarised. So a stack's barriers are for the film's middle, between faces whose own can differ by 2 eV. An insulator that is grown on a sheet may meet it quite differently, and its screening of the sheet's gap isn't included.", "A stack has a gap if r²SCAN gives it over 0.3 eV at its one k-point. The others are averaged in, and the mean is unsound if they are the majority.", "By our own rule, a cell is partly crystallised if its cations' strongest Bragg peak is over half a perfect crystal's. Glassy ones have 0.15 to 0.4 of it, and some lie between.", "The hybrid's gaps of these glasses can miss those of real films by about 2 eV either way. Silica's is 9.9 eV against a measured 8.9 (Afanas'ev and Stesmans, 2000).", "The quick quench leaves defects in some films, such as molecules of water, or silicon with under four anions."], "against_photoemission": "This very pair wasn't compared. In the check's TiO₂ on monolayer MoS₂, the barrier for holes is within 0.1 eV of one group's measured value. In the check's TiO₂ on multilayer MoS₂, the barrier for holes is 2.49 eV above one group's measured value. Those two groups' measurements conflict by about 2.5 eV, once the calculated change with thickness is allowed for. This design may miss by another amount.", "this_stack": {"electron_barrier_ev": 1.125, "hole_barrier_ev": 1.711, "r2scan_gap_at_one_k_point_ev": 2.112}, "mean_of_all_stacks": {"electron_barrier_ev": 1.047, "hole_barrier_ev": 1.788, "percent_with_a_gap": 100.0}, "partly_crystallised": false, "strongest_bragg_peak_of_the_cations": 0.255, "closest_pair_across_without_hydrogen": {"atoms": "S–O", "angstrom": 3.06}, "hydrogens_on_no_anion": 0, "oxygens_with_two_or_more_hydrogens": 1, "quench_ps": 15.3, "structure_from_learned_potential": {"lattice_angstrom": [[11.0, 0.0, 0.0], [-5.5, 9.526, 0.0], [0.0, 0.0, 25.17]], "sites_fractional": [["Mo", 0.1696, 0.6777, 0.0592], ["S", 0.8389, 0.3472, 0.9965], ["S", 0.8368, 0.3451, 0.1203], ["Mo", 0.3375, 0.0125, 0.0584], ["S", 0.0032, 0.6775, 0.9976], ["S", 0.0038, 0.6781, 0.121], ["Mo", 0.1694, 0.1783, 0.0584], ["S", 0.838, 0.8449, 0.9968], ["S", 0.8361, 0.8456, 0.1204], ["Mo", 0.3368, 0.512, 0.0582], ["S", 0.0041, 0.1793, 0.9967], ["S", 0.0034, 0.1782, 0.1202], ["Mo", 0.5045, 0.8454, 0.0582], ["S", 0.1693, 0.5116, 0.9971], ["S", 0.1706, 0.5115, 0.1207], ["Mo", 0.5043, 0.3461, 0.0576], ["S", 0.1699, 0.0119, 0.9973], ["S", 0.1712, 0.0128, 0.1204], ["Mo", 0.6711, 0.6788, 0.0583], ["S", 0.3361, 0.3451, 0.9964], ["S", 0.3361, 0.3453, 0.1194], ["Mo", 0.8382, 0.0123, 0.058], ["S", 0.5044, 0.6785, 0.9966], ["S", 0.5041, 0.6786, 0.1198], ["Mo", 0.6713, 0.1803, 0.0574], ["S", 0.3355, 0.844, 0.9977], ["S", 0.339, 0.8466, 0.1203], ["Mo", 0.8375, 0.5121, 0.0589], ["S", 0.5033, 0.1785, 0.9958], ["S", 0.505, 0.1804, 0.119], ["Mo", 0.0032, 0.8443, 0.0591], ["S", 0.6724, 0.5131, 0.9965], ["S", 0.6708, 0.5129, 0.12], ["Mo", 0.0036, 0.3448, 0.0587], ["S", 0.671, 0.0122, 0.996], ["S", 0.6722, 0.015, 0.1186], ["O", 0.1147, 0.1859, 0.6679], ["Ti", 0.3983, 0.7454, 0.511], ["O", 0.8629, 0.1968, 0.6708], ["Ti", 0.9264, 0.1127, 0.3179], ["Ti", 0.1705, 0.0894, 0.341], ["O", 0.6298, 0.305, 0.5836], ["Ti", 0.0012, 0.4005, 0.4872], ["O", 0.1008, 0.5535, 0.2915], ["O", 0.3212, 0.7998, 0.454], ["O", 0.9555, 0.8958, 0.6579], ["Ti", 0.6325, 0.79, 0.2873], ["Ti", 0.2785, 0.8102, 0.8633], ["O", 0.2539, 0.9892, 0.7039], ["O", 0.3666, 0.2095, 0.3217], ["Ti", 0.5988, 0.6338, 0.5671], ["O", 0.2801, 0.5512, 0.3811], ["O", 0.9422, 0.0861, 0.5798], ["Y", 0.3211, 0.6917, 0.637], ["O", 0.7914, 0.7207, 0.444], ["O", 0.449, 0.6593, 0.5751], ["O", 0.4976, 0.2636, 0.6951], ["O", 0.0149, 0.3718, 0.5551], ["O", 0.5254, 0.2272, 0.8309], ["O", 0.7651, 0.7957, 0.5524], ["O", 0.7129, 0.9244, 0.6306], ["Ti", 0.4971, 0.3306, 0.5498], ["O", 0.9142, 0.6124, 0.3349], ["O", 0.8132, 0.2879, 0.4719], ["Ti", 0.5526, 0.0987, 0.5601], ["O", 0.1182, 0.7996, 0.6229], ["Ti", 0.8881, 0.0386, 0.6668], ["O", 0.9094, 0.5651, 0.5883], ["Y", 0.8678, 0.6614, 0.6657], ["Ti", 0.413, 0.3879, 0.3436], ["O", 0.3697, 0.4397, 0.7118], ["O", 0.0612, 0.2727, 0.4601], ["O", 0.4681, 0.4771, 0.4147], ["Ti", 0.2756, 0.5732, 0.3103], ["O", 0.9294, 0.2765, 0.3012], ["O", 0.7358, 0.1445, 0.5656], ["Y", 0.568, 0.235, 0.2909], ["O", 0.8202, 0.1136, 0.3865], ["O", 0.4538, 0.1544, 0.5155], ["O", 0.6836, 0.6756, 0.26], ["O", 0.4094, 0.3659, 0.6045], ["O", 0.6993, 0.0828, 0.8349], ["O", 0.7269, 0.2968, 0.3588], ["O", 0.5213, 0.9197, 0.5367], ["Ti", 0.6085, 0.666, 0.4227], ["Ti", 0.7626, 0.987, 0.5635], ["Y", 0.6524, 0.355, 0.764], ["O", 0.3432, 0.4551, 0.2926], ["O", 0.4629, 0.0484, 0.6228], ["Y", 0.8344, 0.1822, 0.7589], ["Y", 0.1622, 0.2703, 0.5797], ["Ti", 0.1759, 0.6213, 0.4183], ["O", 0.2994, 0.2901, 0.5025], ["O", 0.5292, 0.7141, 0.4743], ["O", 0.5405, 0.052, 0.4271], ["O", 0.8592, 0.3991, 0.7907], ["Ti", 0.5099, 0.4323, 0.6761], ["Y", 0.2295, 0.0378, 0.4963], ["O", 0.2417, 0.8148, 0.2477], ["O", 0.3952, 0.8665, 0.6979], ["O", 0.0372, 0.0145, 0.4691], ["Ti", 0.4314, 0.9139, 0.2589], ["Ti", 0.1795, 0.3603, 0.6972], ["O", 0.7833, 0.4201, 0.2663], ["O", 0.4401, 0.9611, 0.886], ["O", 0.4567, 0.9992, 0.3262], ["O", 0.1599, 0.6549, 0.8047], ["O", 0.8614, 0.012, 0.7354], ["O", 0.0098, 0.4658, 0.3946], ["O", 0.8703, 0.4591, 0.6901], ["O", 0.8002, 0.9729, 0.4833], ["O", 0.3376, 0.9145, 0.7955], ["O", 0.1252, 0.9169, 0.3165], ["O", 0.9457, 0.7105, 0.2447], ["Ti", 0.2201, 0.796, 0.7379], ["O", 0.2124, 0.7529, 0.3635], ["Ti", 0.0999, 0.7492, 0.2964], ["O", 0.24, 0.2735, 0.388], ["O", 0.5972, 0.1244, 0.7468], ["O", 0.3089, 0.6676, 0.8861], ["Ti", 0.5154, 0.066, 0.8244], ["Ti", 0.3686, 0.938, 0.3937], ["O", 0.0956, 0.1445, 0.2893], ["Ti", 0.0616, 0.6847, 0.552], ["Ti", 0.9385, 0.0937, 0.4378], ["O", 0.5888, 0.5029, 0.5195], ["O", 0.1996, 0.0778, 0.5825], ["Ti", 0.8865, 0.8445, 0.4942], ["Ti", 0.2769, 0.3868, 0.4465], ["O", 0.6627, 0.5299, 0.7212], ["Ti", 0.9981, 0.5162, 0.7451], ["O", 0.038, 0.8207, 0.5192], ["O", 0.5984, 0.4546, 0.3244], ["O", 0.1876, 0.6267, 0.7072], ["O", 0.0588, 0.3703, 0.7469], ["Ti", 0.7744, 0.5724, 0.2871], ["Y", 0.8472, 0.3416, 0.6128], ["Ti", 0.4471, 0.0594, 0.6937], ["O", 0.0212, 0.7077, 0.7362], ["O", 0.272, 0.0211, 0.4097], ["O", 0.6258, 0.75, 0.3609], ["Ti", 0.1395, 0.9678, 0.6415], ["O", 0.2356, 0.5243, 0.4765], ["O", 0.6479, 0.589, 0.6287], ["O", 0.5719, 0.8707, 0.2264], ["O", 0.0455, 0.5903, 0.4844], ["O", 0.9924, 0.0396, 0.3749], ["O", 0.7907, 0.9633, 0.2856], ["O", 0.4967, 0.3465, 0.2247], ["O", 0.135, 0.8206, 0.8935], ["Ti", 0.7158, 0.1882, 0.4137], ["O", 0.2452, 0.7118, 0.5592], ["Ti", 0.9211, 0.4271, 0.326], ["O", 0.4278, 0.7381, 0.2953], ["O", 0.5082, 0.0785, 0.2279], ["O", 0.1961, 0.4494, 0.6358], ["H", 0.4391, 0.2877, 0.196], ["H", 0.6469, 0.949, 0.2078], ["H", 0.9494, 0.7857, 0.2239], ["H", 0.4537, 0.4007, 0.2361], ["H", 0.3908, 0.6888, 0.9068], ["H", 0.7116, 0.0528, 0.8693], ["H", 0.2108, 0.6042, 0.8081], ["H", 0.1429, 0.9027, 0.9105]]}, "structure_after_r2scan": {"lattice_angstrom": [[11.0, 0.0, 0.0], [-5.5, 9.526, 0.0], [0.0, 0.0, 25.17]], "sites_fractional": [["Mo", 0.1489, 0.6805, 0.0568], ["S", 0.8169, 0.3488, 0.9938], ["S", 0.815, 0.3472, 0.1183], ["Mo", 0.316, 0.0142, 0.0558], ["S", 0.9823, 0.6801, 0.9946], ["S", 0.9821, 0.6805, 0.1185], ["Mo", 0.1492, 0.1813, 0.056], ["S", 0.8167, 0.8476, 0.9939], ["S", 0.8158, 0.8478, 0.1183], ["Mo", 0.3154, 0.5145, 0.0561], ["S", 0.983, 0.1819, 0.9939], ["S", 0.9827, 0.1808, 0.1183], ["Mo", 0.483, 0.8481, 0.056], ["S", 0.1482, 0.5143, 0.9944], ["S", 0.1491, 0.5138, 0.1188], ["Mo", 0.4826, 0.3484, 0.0554], ["S", 0.1488, 0.0142, 0.9942], ["S", 0.1497, 0.0145, 0.1182], ["Mo", 0.6497, 0.6813, 0.056], ["S", 0.3153, 0.3483, 0.9938], ["S", 0.3159, 0.3479, 0.1179], ["Mo", 0.8169, 0.0147, 0.0557], ["S", 0.4828, 0.6811, 0.9943], ["S", 0.4826, 0.681, 0.118], ["Mo", 0.6497, 0.1821, 0.0553], ["S", 0.3146, 0.8459, 0.995], ["S", 0.3172, 0.8486, 0.1184], ["Mo", 0.8158, 0.5143, 0.0563], ["S", 0.4822, 0.1813, 0.9933], ["S", 0.4828, 0.1815, 0.1168], ["Mo", 0.9825, 0.8472, 0.0563], ["S", 0.6501, 0.515, 0.9937], ["S", 0.6492, 0.5149, 0.1179], ["Mo", 0.9824, 0.3477, 0.0564], ["S", 0.65, 0.0146, 0.9935], ["S", 0.6508, 0.0168, 0.1168], ["O", 0.1218, 0.1856, 0.6694], ["Ti", 0.4032, 0.7435, 0.5112], ["O", 0.8714, 0.1947, 0.672], ["Ti", 0.9323, 0.1116, 0.3191], ["Ti", 0.1782, 0.0916, 0.3422], ["O", 0.6425, 0.3071, 0.5846], ["Ti", 0.007, 0.3988, 0.487], ["O", 0.1047, 0.5542, 0.2926], ["O", 0.3237, 0.7994, 0.4554], ["O", 0.963, 0.8939, 0.659], ["Ti", 0.6378, 0.7891, 0.2873], ["Ti", 0.2861, 0.8175, 0.8634], ["O", 0.26, 0.9868, 0.705], ["O", 0.3738, 0.2105, 0.3227], ["Ti", 0.6057, 0.6315, 0.5673], ["O", 0.2842, 0.5525, 0.38], ["O", 0.9508, 0.0841, 0.5816], ["Y", 0.328, 0.6876, 0.6377], ["O", 0.7983, 0.7217, 0.4444], ["O", 0.4543, 0.6554, 0.5747], ["O", 0.5016, 0.2622, 0.696], ["O", 0.0211, 0.3665, 0.5547], ["O", 0.5345, 0.2306, 0.8296], ["O", 0.7723, 0.7934, 0.5534], ["O", 0.7216, 0.9208, 0.6325], ["Ti", 0.5079, 0.3302, 0.552], ["O", 0.9197, 0.6136, 0.3364], ["O", 0.8182, 0.2831, 0.4727], ["Ti", 0.5609, 0.0976, 0.5611], ["O", 0.1266, 0.7983, 0.6231], ["Ti", 0.8952, 0.0346, 0.6688], ["O", 0.9178, 0.5632, 0.5903], ["Y", 0.8729, 0.6581, 0.6664], ["Ti", 0.419, 0.3891, 0.3442], ["O", 0.3753, 0.4431, 0.7111], ["O", 0.0676, 0.2731, 0.4584], ["O", 0.4726, 0.4776, 0.4158], ["Ti", 0.281, 0.5731, 0.3093], ["O", 0.9371, 0.2769, 0.3042], ["O", 0.7434, 0.1416, 0.5678], ["Y", 0.5745, 0.2355, 0.2921], ["O", 0.8204, 0.1069, 0.3877], ["O", 0.4597, 0.1549, 0.518], ["O", 0.6913, 0.6767, 0.2602], ["O", 0.4147, 0.3617, 0.6054], ["O", 0.7066, 0.084, 0.8354], ["O", 0.7321, 0.2956, 0.3606], ["O", 0.5232, 0.9176, 0.5382], ["Ti", 0.6153, 0.6655, 0.423], ["Ti", 0.7718, 0.9854, 0.5652], ["Y", 0.6646, 0.3585, 0.7633], ["O", 0.3493, 0.4547, 0.2926], ["O", 0.4718, 0.0506, 0.6241], ["Y", 0.8418, 0.1809, 0.7602], ["Y", 0.1693, 0.2679, 0.5811], ["Ti", 0.1813, 0.6212, 0.4183], ["O", 0.3019, 0.2878, 0.5033], ["O", 0.5353, 0.7174, 0.4732], ["O", 0.5427, 0.0506, 0.4298], ["O", 0.8679, 0.3997, 0.7929], ["Ti", 0.5148, 0.431, 0.6769], ["Y", 0.2354, 0.0371, 0.4973], ["O", 0.2493, 0.8146, 0.2491], ["O", 0.3996, 0.8642, 0.6977], ["O", 0.043, 0.0156, 0.471], ["Ti", 0.4384, 0.9152, 0.26], ["Ti", 0.184, 0.3592, 0.6979], ["O", 0.7898, 0.4197, 0.2683], ["O", 0.4449, 0.9683, 0.8866], ["O", 0.4642, 0.9998, 0.3275], ["O", 0.1654, 0.6566, 0.8046], ["O", 0.8675, 0.0096, 0.7374], ["O", 0.0142, 0.4663, 0.3961], ["O", 0.8709, 0.4537, 0.6926], ["O", 0.8056, 0.972, 0.4855], ["O", 0.3473, 0.9164, 0.7956], ["O", 0.132, 0.9176, 0.3178], ["O", 0.9524, 0.7092, 0.2455], ["Ti", 0.2265, 0.7938, 0.738], ["O", 0.2168, 0.7544, 0.3649], ["Ti", 0.1055, 0.7506, 0.2971], ["O", 0.2466, 0.2746, 0.3879], ["O", 0.6058, 0.1249, 0.7469], ["O", 0.318, 0.6739, 0.8838], ["Ti", 0.5237, 0.0694, 0.8246], ["Ti", 0.3728, 0.9382, 0.3946], ["O", 0.1013, 0.1438, 0.2901], ["Ti", 0.0681, 0.6823, 0.5525], ["Ti", 0.9416, 0.0924, 0.4387], ["O", 0.5945, 0.5013, 0.5194], ["O", 0.2049, 0.0753, 0.5836], ["Ti", 0.8937, 0.8438, 0.4952], ["Ti", 0.2823, 0.385, 0.4478], ["O", 0.6682, 0.5306, 0.7213], ["Ti", 0.0049, 0.5155, 0.7467], ["O", 0.0449, 0.8199, 0.5199], ["O", 0.6059, 0.4573, 0.3258], ["O", 0.1916, 0.6238, 0.7072], ["O", 0.0643, 0.3702, 0.7478], ["Ti", 0.7802, 0.573, 0.2884], ["Y", 0.8581, 0.3403, 0.6144], ["Ti", 0.4543, 0.059, 0.6949], ["O", 0.0279, 0.7066, 0.7355], ["O", 0.2779, 0.0234, 0.4104], ["O", 0.6311, 0.7474, 0.3608], ["Ti", 0.1469, 0.9647, 0.6423], ["O", 0.2428, 0.5249, 0.4764], ["O", 0.6539, 0.5838, 0.6284], ["O", 0.5782, 0.8724, 0.2263], ["O", 0.0504, 0.5884, 0.4858], ["O", 0.9997, 0.0409, 0.3763], ["O", 0.7958, 0.9636, 0.2865], ["O", 0.4999, 0.3411, 0.2249], ["O", 0.1359, 0.8239, 0.8898], ["Ti", 0.7184, 0.1841, 0.4148], ["O", 0.2499, 0.7061, 0.5603], ["Ti", 0.9261, 0.4275, 0.3273], ["O", 0.4347, 0.7386, 0.2958], ["O", 0.5146, 0.0799, 0.2291], ["O", 0.1968, 0.4461, 0.6363], ["H", 0.4506, 0.2733, 0.197], ["H", 0.6522, 0.9516, 0.2076], ["H", 0.9542, 0.7818, 0.2236], ["H", 0.4435, 0.3837, 0.2336], ["H", 0.3977, 0.6928, 0.9055], ["H", 0.7206, 0.0567, 0.8701], ["H", 0.2155, 0.6059, 0.8105], ["H", 0.1376, 0.9067, 0.9035]]}, "definitions": "The barrier for holes is the channel's valence edge less the insulator's, and that for electrons is the insulator's conduction edge less the channel's. By our own rule, the glass's valence edge passes over one filled level for every 20 anions, which in oxides usually puts it 0.2 to 0.7 eV under the highest, and with nitrogen can put it further. Its conduction edge passes over up to as many empty levels that are spread over fewer than ten atoms.", "run_times": ["r²SCAN and HSE06 on the channel in our DFT code, 2 runs (3 to 12 atoms): 8 to 30 s each on 16 vCPUs (AMD EPYC, Intel Xeon).", "melt, quench and vibrations of the glass with PET-MAD, 6 runs (116 atoms): 1,840 to 1,941 s each on 4 vCPUs (AMD EPYC).", "r²SCAN relaxation of the glass in our DFT code, 6 runs (116 atoms): 172 to 366 s each on 16 vCPUs (AMD EPYC).", "levels of the glass in our DFT code, once with HSE06 and twice with dielectric-dependent PBE0, 6 runs (116 atoms): 298 to 775 s each on 16 vCPUs (AMD EPYC, Intel Xeon).", "melt and quench of the film with PET-MAD, 16 runs (128 atoms): 1,854 to 2,181 s each on 4 vCPUs (AMD EPYC).", "relaxation of the sheet on the film with PET-MAD and D3, 16 runs (164 atoms): 467 to 1,077 s each on 4 vCPUs (AMD EPYC).", "r²SCAN+rVV10 relaxation of the stack in our DFT code, 16 runs (164 atoms): 61 to 167 s each on 16 vCPUs (AMD EPYC, Intel Xeon)."]}